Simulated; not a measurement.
{"material": "monolayer GaTe on NiTe₂", "family": "contacts to monolayer semiconductors", "design": {"channel": "GaTe", "contact": "NiTe2", "face": null}, "system": "monolayer GaTe on NiTe₂", "channel": "GaTe", "contact": "NiTe₂", "contact_structure": "1T", "contact_face": "(0001)", "method": "One unstrained sheet on a slab of the contact, relaxed in r²SCAN+rVV10 by our DFT code, with 0.1 eV of Gaussian smearing, from a structure that the learned potential PET-MAD had chosen and relaxed. The free sheet's HSE06 band edges, with spin–orbit shifts from r²SCAN in VASP, are placed by the electrostatic potential at the sheet's innermost atoms. The values are the cells' weighted mean.", "check_against_measurements": {"summary": "Against published spectra of 18 monolayers on clean conductors (such as those of Bruix et al.), hole barriers were 0.20 eV off (root mean square, and 0.64 at worst), and the change from one channel to another 0.13 eV off, while three monolayer transistors' electron barriers (Xing et al. and Liu et al.) were 0.16 to 0.63 eV under the calculated ones. The change from one contact to another is much less sure: in those spectra it was 0.23 eV off, no better than predicting no change (0.20), and in devices, mostly of thicker flakes that were calculated as one sheet, it was 0.34 eV off against 0.42, a gain that rests on one laboratory's series, with only 5 of 14 large calculated changes measured at half their size or more. One more measured contact gave no result, as its relaxation didn't settle. A later comparison, with one spectrum each of MoSSe, WSSe, PtTe₂, phosphorene, arsenene and PbI₂ (such as that of Sakano et al.), was worse: their hole barriers were 0.38 eV off (0.73 for phosphorene), and a change of channel 0.41 eV, against 0.73 for predicting none. Beyond those, only the dichalcogenides of Mo and W, PtSe₂, InSe and GaSe were compared. The other properties, the metallic compounds and most of the other contacts weren't.", "properties": {"electron barrier": {"bar": "missed, with an error of 0.23 eV in a change of contact in spectra, against 0.20 for predicting no change, though it met the bar in devices and, over all the spectra, for a change of channel", "least_change_taken_as_resolved": "0.45 eV"}, "hole barrier": {"bar": "missed, with an error of 0.23 eV in a change of contact in spectra, against 0.20 for predicting no change, though it met the bar in devices and, over all the spectra, for a change of channel", "least_change_taken_as_resolved": "0.45 eV"}}, "failed": {"a barrier's change between two contacts, against spectra": "an error in a change of 0.23 eV, against a bar of 0.40 and 0.20 for predicting no change, though it beat that against devices"}}, "limits": "This is an ideal, clean and static contact to an undoped sheet, unlike a metal that is evaporated straight onto one. The free sheet's edges are moved rigidly, which leaves out the contact's screening of the gap and the mixing of their states. Barriers read from transistors can be far lower. Only pure Fe, Co and Ni have spin, and no charge density wave is looked for, though a contact's free top layer can relax into one. The sheet can shift one thin slab's work function by up to about 0.3 eV.", "definitions": "The electron barrier is the sheet's conduction edge less the Fermi level, and the hole barrier the Fermi level less its valence edge. The spacing is between the two facing planes of atoms. The work of separation parts the two without letting either relax.", "free_sheet": {"structure": "GaSe type", "lattice_A": [4.064, 4.064], "ionisation_energy_eV": 5.626, "electron_affinity_eV": 3.504}, "values": {"electron_barrier_eV": 0.898, "hole_barrier_eV": 1.225, "work_function_of_slab_underside_eV": 4.657, "vacuum_level_change_on_adding_sheet_eV": -0.249, "rigid_work_of_separation_J_per_m2": 0.248, "spacing_between_outer_planes_A": 3.664}, "cells": [{"contact_thickness": "2 layers", "contact_strains": [0.014, 0.014], "area_A2": 171.63, "weight": 0.692, "values": {"electron_barrier_eV": 0.872, "hole_barrier_eV": 1.25, "work_function_of_slab_underside_eV": 4.662, "vacuum_level_change_on_adding_sheet_eV": -0.279, "rigid_work_of_separation_J_per_m2": 0.249, "spacing_between_outer_planes_A": 3.626}, "largest_force_eV_per_A": 0.008, "structure_from_learned_potential": {"cell_A": [[-0.0, 14.078, 0.0], [-12.192, -7.039, 0.0], [0.0, 0.0, 30.45]], "symbols": ["Ga", "Ga", "Te", "Te", "Ga", "Ga", "Te", "Te", "Ga", "Ga", "Te", "Te", "Ga", "Ga", "Te", "Te", "Ga", "Ga", "Te", "Te", "Ga", "Ga", "Te", "Te", "Ga", "Ga", "Te", "Te", "Ga", "Ga", "Te", "Te", "Ga", "Ga", "Te", "Te", "Ga", "Ga", "Te", "Te", "Ga", "Ga", "Te", "Te", "Ga", "Ga", "Te", "Te", "Te", "Te", "Te", "Te", "Te", "Te", "Te", "Te", "Te", "Te", "Te", "Te", "Te", "Ni", "Ni", "Ni", "Ni", "Ni", "Ni", "Ni", "Ni", "Ni", "Ni", "Ni", "Ni", "Ni", "Te", "Te", "Te", "Te", "Te", "Te", "Te", "Te", "Te", "Te", "Te", "Te", "Te", "Te", "Te", "Te", "Te", "Te", "Te", "Te", "Te", "Te", "Te", "Te", "Te", "Te", "Ni", "Ni", "Ni", "Ni", "Ni", "Ni", "Ni", "Ni", "Ni", "Ni", "Ni", "Ni", "Ni", "Te", "Te", "Te", "Te", "Te", "Te", "Te", "Te", "Te", "Te", "Te", "Te", "Te"], "positions_A": [[-12.297, 5.505, 22.179], [-12.285, 5.51, 19.753], [-12.308, 7.856, 23.438], [-12.319, 7.866, 18.493], [-8.243, 5.506, 22.171], [-8.243, 5.509, 19.742], [-8.25, 7.846, 23.45], [-8.242, 7.846, 18.447], [-10.272, 9.023, 22.165], [-10.267, 9.032, 19.735], [-10.288, 11.371, 23.425], [-10.286, 11.359, 18.431], [-12.316, 12.541, 22.139], [-12.317, 12.54, 19.706], [-12.301, 14.881, 23.421], [-12.298, 14.888, 18.433], [-6.215, 9.003, 22.171], [-6.208, 8.991, 19.741], [-6.228, 11.352, 23.437], [-6.202, 11.329, 18.468], [-8.251, 12.528, 22.149], [-8.252, 12.518, 19.718], [-8.257, 14.871, 23.431], [-8.242, 14.862, 18.44], [-10.273, 16.059, 22.145], [-10.268, 16.055, 19.715], [-10.268, 18.396, 23.439], [-10.261, 18.42, 18.457], [-2.15, 9.009, 22.162], [-2.138, 8.994, 19.733], [-2.14, 11.356, 23.435], [-2.123, 11.364, 18.501], [-4.187, 12.523, 22.183], [-4.184, 12.505, 19.76], [-4.192, 14.883, 23.432], [-4.199, 14.866, 18.522], [-6.232, 16.062, 22.173], [-6.248, 16.056, 19.747], [-6.219, 18.405, 23.449], [-6.229, 18.396, 18.456], [-2.158, 16.07, 22.18], [-2.165, 16.075, 19.755], [-2.152, 18.421, 23.434], [-2.181, 18.407, 18.457], [-4.196, 19.582, 22.168], [-4.202, 19.576, 19.739], [-4.18, 21.922, 23.448], [-4.175, 21.911, 18.447], [0.011, -0.036, 14.886], [-0.884, 3.778, 14.923], [-3.714, 1.109, 14.868], [-6.568, -1.561, 14.907], [-9.36, -4.326, 14.943], [-1.885, 7.576, 14.94], [-4.653, 4.892, 14.941], [-7.486, 2.201, 14.93], [-10.308, -0.523, 14.946], [-2.852, 11.384, 14.877], [-5.646, 8.688, 14.945], [-8.431, 5.944, 14.953], [-11.284, 3.23, 14.925], [-1.524, 1.625, 13.601], [-2.476, 5.406, 13.642], [-5.303, 2.739, 13.626], [-8.132, 0.041, 13.629], [-10.906, -2.699, 13.639], [-3.456, 9.192, 13.634], [-6.245, 6.504, 13.66], [-9.076, 3.799, 13.648], [-11.889, 1.072, 13.638], [-4.383, -1.056, 13.586], [-7.183, -3.764, 13.644], [-9.975, 7.578, 13.646], [-0.637, 11.893, 13.606], [-2.178, -0.536, 12.332], [-3.104, 3.256, 12.357], [-5.95, 0.583, 12.347], [-8.734, -2.134, 12.365], [-11.518, -4.862, 12.361], [-4.058, 7.021, 12.378], [-6.886, 4.353, 12.378], [-9.71, 1.644, 12.366], [-0.293, 5.947, 12.366], [-5.003, 10.834, 12.356], [-7.794, 8.137, 12.383], [-10.626, 5.42, 12.367], [-1.265, 9.721, 12.358], [0.0, 0.0, 9.563], [-0.938, 3.79, 9.563], [-3.751, 1.083, 9.563], [-6.565, -1.624, 9.563], [-9.378, -4.332, 9.563], [-1.876, 7.58, 9.563], [-4.689, 4.873, 9.563], [-7.502, 2.166, 9.563], [-10.316, -0.541, 9.563], [-2.813, 11.37, 9.563], [-5.627, 8.663, 9.563], [-8.44, 5.956, 9.563], [-11.254, 3.249, 9.563], [-1.563, 1.624, 8.303], [-2.501, 5.414, 8.303], [-5.314, 2.707, 8.303], [-8.128, 0.0, 8.303], [-10.941, -2.707, 8.303], [-3.439, 9.205, 8.303], [-6.252, 6.497, 8.303], [-9.066, 3.79, 8.303], [-11.879, 1.083, 8.303], [-4.376, -1.083, 8.303], [-7.19, -3.79, 8.303], [-10.003, 7.58, 8.303], [-0.625, 11.912, 8.303], [-2.188, -0.541, 7.0], [-3.126, 3.249, 7.0], [-5.94, 0.541, 7.0], [-8.753, -2.166, 7.0], [-11.566, -4.873, 7.0], [-4.064, 7.039, 7.0], [-6.877, 4.332, 7.0], [-9.691, 1.624, 7.0], [-0.313, 5.956, 7.0], [-5.002, 10.829, 7.0], [-7.815, 8.122, 7.0], [-10.628, 5.414, 7.0], [-1.25, 9.746, 7.0]]}, "structure_after_dft": {"cell_A": [[-0.0, 14.078, 0.0], [-12.192, -7.039, 0.0], [0.0, 0.0, 30.45]], "symbols": ["Ga", "Ga", "Te", "Te", "Ga", "Ga", "Te", "Te", "Ga", "Ga", "Te", "Te", "Ga", "Ga", "Te", "Te", "Ga", "Ga", "Te", "Te", "Ga", "Ga", "Te", "Te", "Ga", "Ga", "Te", "Te", "Ga", "Ga", "Te", "Te", "Ga", "Ga", "Te", "Te", "Ga", "Ga", "Te", "Te", "Ga", "Ga", "Te", "Te", "Ga", "Ga", "Te", "Te", "Te", "Te", "Te", "Te", "Te", "Te", "Te", "Te", "Te", "Te", "Te", "Te", "Te", "Ni", "Ni", "Ni", "Ni", "Ni", "Ni", "Ni", "Ni", "Ni", "Ni", "Ni", "Ni", "Ni", "Te", "Te", "Te", "Te", "Te", "Te", "Te", "Te", "Te", "Te", "Te", "Te", "Te", "Te", "Te", "Te", "Te", "Te", "Te", "Te", "Te", "Te", "Te", "Te", "Te", "Te", "Ni", "Ni", "Ni", "Ni", "Ni", "Ni", "Ni", "Ni", "Ni", "Ni", "Ni", "Ni", "Ni", "Te", "Te", "Te", "Te", "Te", "Te", "Te", "Te", "Te", "Te", "Te", "Te", "Te"], "positions_A": [[-12.301, 5.498, 22.191], [-12.29, 5.503, 19.766], [-12.31, 7.849, 23.438], [-12.32, 7.859, 18.517], [-8.245, 5.499, 22.182], [-8.245, 5.505, 19.754], [-8.252, 7.841, 23.448], [-8.246, 7.843, 18.475], [-10.274, 9.017, 22.174], [-10.268, 9.029, 19.746], [-10.289, 11.367, 23.423], [-10.289, 11.358, 18.453], [-12.316, 12.536, 22.149], [-12.316, 12.54, 19.717], [-12.304, 14.876, 23.42], [-12.305, 14.888, 18.45], [-6.217, 9.002, 22.183], [-6.213, 8.994, 19.755], [-6.23, 11.352, 23.438], [-6.207, 11.334, 18.494], [-8.252, 12.525, 22.159], [-8.256, 12.52, 19.729], [-8.258, 14.869, 23.426], [-8.248, 14.864, 18.464], [-10.277, 16.054, 22.155], [-10.276, 16.053, 19.724], [-10.272, 18.39, 23.438], [-10.267, 18.416, 18.48], [-2.151, 9.005, 22.172], [-2.141, 8.995, 19.744], [-2.145, 11.352, 23.437], [-2.134, 11.364, 18.524], [-4.188, 12.523, 22.197], [-4.19, 12.514, 19.773], [-4.194, 14.88, 23.439], [-4.198, 14.867, 18.533], [-6.228, 16.056, 22.181], [-6.244, 16.055, 19.755], [-6.22, 18.399, 23.448], [-6.23, 18.396, 18.48], [-2.159, 16.061, 22.191], [-2.164, 16.071, 19.767], [-2.152, 18.414, 23.433], [-2.179, 18.405, 18.48], [-4.195, 19.574, 22.179], [-4.202, 19.573, 19.751], [-4.181, 21.918, 23.444], [-4.18, 21.913, 18.477], [0.005, -0.028, 14.824], [-0.892, 3.777, 14.859], [-3.722, 1.101, 14.809], [-6.569, -1.57, 14.848], [-9.366, -4.322, 14.879], [-1.879, 7.572, 14.876], [-4.655, 4.88, 14.879], [-7.496, 2.191, 14.868], [-10.312, -0.527, 14.888], [-2.84, 11.379, 14.815], [-5.637, 8.688, 14.88], [-8.444, 5.946, 14.89], [-11.284, 3.228, 14.865], [-1.534, 1.626, 13.542], [-2.481, 5.407, 13.581], [-5.308, 2.73, 13.569], [-8.134, 0.032, 13.571], [-10.914, -2.698, 13.577], [-3.449, 9.194, 13.572], [-6.248, 6.502, 13.609], [-9.078, 3.798, 13.588], [-11.887, 1.074, 13.576], [-4.381, -1.062, 13.536], [-7.184, -3.768, 13.584], [-9.984, 7.582, 13.583], [-0.633, 11.898, 13.546], [-2.181, -0.538, 12.274], [-3.111, 3.254, 12.298], [-5.953, 0.573, 12.292], [-8.738, -2.139, 12.31], [-11.527, -4.86, 12.301], [-4.061, 7.02, 12.326], [-6.889, 4.35, 12.328], [-9.709, 1.64, 12.311], [-0.297, 5.948, 12.309], [-5.002, 10.832, 12.3], [-7.795, 8.135, 12.331], [-10.627, 5.421, 12.308], [-1.26, 9.722, 12.298], [0.0, 0.0, 9.609], [-0.938, 3.79, 9.609], [-3.751, 1.083, 9.609], [-6.565, -1.624, 9.609], [-9.378, -4.332, 9.609], [-1.876, 7.58, 9.609], [-4.689, 4.873, 9.609], [-7.502, 2.166, 9.609], [-10.316, -0.541, 9.609], [-2.813, 11.37, 9.609], [-5.627, 8.663, 9.609], [-8.44, 5.956, 9.609], [-11.254, 3.249, 9.609], [-1.563, 1.624, 8.345], [-2.501, 5.414, 8.345], [-5.314, 2.707, 8.345], [-8.128, 0.0, 8.345], [-10.941, -2.707, 8.345], [-3.439, 9.205, 8.345], [-6.252, 6.497, 8.345], [-9.066, 3.79, 8.345], [-11.879, 1.083, 8.345], [-4.376, -1.083, 8.345], [-7.19, -3.79, 8.345], [-10.003, 7.58, 8.345], [-0.625, 11.912, 8.345], [-2.188, -0.541, 7.049], [-3.126, 3.249, 7.049], [-5.94, 0.541, 7.049], [-8.753, -2.166, 7.049], [-11.566, -4.873, 7.049], [-4.064, 7.039, 7.049], [-6.877, 4.332, 7.049], [-9.691, 1.624, 7.049], [-0.313, 5.956, 7.049], [-5.002, 10.829, 7.049], [-7.815, 8.122, 7.049], [-10.628, 5.414, 7.049], [-1.25, 9.746, 7.049]]}}, {"contact_thickness": "2 layers", "contact_strains": [-0.0315, -0.0315], "area_A2": 228.84, "weight": 0.308, "values": {"electron_barrier_eV": 0.956, "hole_barrier_eV": 1.166, "work_function_of_slab_underside_eV": 4.648, "vacuum_level_change_on_adding_sheet_eV": -0.183, "rigid_work_of_separation_J_per_m2": 0.245, "spacing_between_outer_planes_A": 3.749}, "largest_force_eV_per_A": 0.016, "structure_from_learned_potential": {"cell_A": [[16.255, 0.0, 0.0], [-8.128, 14.078, 0.0], [0.0, 0.0, 31.121]], "symbols": ["Ga", "Ga", "Te", "Te", "Ga", "Ga", "Te", "Te", "Ga", "Ga", "Te", "Te", "Ga", "Ga", "Te", "Te", "Ga", "Ga", "Te", "Te", "Ga", "Ga", "Te", "Te", "Ga", "Ga", "Te", "Te", "Ga", "Ga", "Te", "Te", "Ga", "Ga", "Te", "Te", "Ga", "Ga", "Te", "Te", "Ga", "Ga", "Te", "Te", "Ga", "Ga", "Te", "Te", "Ga", "Ga", "Te", "Te", "Ga", "Ga", "Te", "Te", "Ga", "Ga", "Te", "Te", "Ga", "Ga", "Te", "Te", "Te", "Te", "Te", "Te", "Te", "Te", "Te", "Te", "Te", "Te", "Te", "Te", "Te", "Te", "Te", "Te", "Te", "Te", "Te", "Ni", "Ni", "Ni", "Ni", "Ni", "Ni", "Ni", "Ni", "Ni", "Ni", "Ni", "Ni", "Ni", "Ni", "Ni", "Ni", "Ni", "Ni", "Ni", "Te", "Te", "Te", "Te", "Te", "Te", "Te", "Te", "Te", "Te", "Te", "Te", "Te", "Te", "Te", "Te", "Te", "Te", "Te", "Te", "Te", "Te", "Te", "Te", "Te", "Te", "Te", "Te", "Te", "Te", "Te", "Te", "Te", "Te", "Te", "Te", "Te", "Te", "Ni", "Ni", "Ni", "Ni", "Ni", "Ni", "Ni", "Ni", "Ni", "Ni", "Ni", "Ni", "Ni", "Ni", "Ni", "Ni", "Ni", "Ni", "Ni", "Te", "Te", "Te", "Te", "Te", "Te", "Te", "Te", "Te", "Te", "Te", "Te", "Te", "Te", "Te", "Te", "Te", "Te", "Te"], "positions_A": [[8.042, 5.49, 22.82], [8.051, 5.491, 20.394], [8.032, 7.834, 24.093], [8.02, 7.836, 19.117], [5.99, 8.998, 22.83], [5.988, 8.991, 20.403], [5.999, 11.35, 24.087], [6.009, 11.338, 19.138], [3.96, 12.517, 22.82], [3.96, 12.51, 20.394], [3.962, 14.868, 24.085], [3.959, 14.858, 19.135], [1.93, 16.05, 22.822], [1.93, 16.052, 20.394], [1.932, 18.387, 24.11], [1.948, 18.396, 19.109], [12.093, 5.476, 22.84], [12.095, 5.47, 20.415], [12.088, 7.832, 24.092], [12.099, 7.807, 19.136], [10.059, 9.007, 22.814], [10.06, 9.005, 20.383], [10.058, 11.344, 24.104], [10.076, 11.352, 19.108], [8.036, 12.519, 22.818], [8.043, 12.514, 20.392], [8.029, 14.871, 24.078], [8.032, 14.88, 19.153], [5.99, 16.053, 22.822], [5.988, 16.054, 20.396], [6.002, 18.39, 24.108], [5.988, 18.389, 19.103], [16.153, 5.477, 22.813], [16.153, 5.469, 20.383], [16.158, 7.825, 24.082], [16.175, 7.839, 19.151], [14.121, 9.004, 22.824], [14.121, 9.0, 20.401], [14.128, 11.353, 24.087], [14.109, 11.356, 19.15], [12.083, 12.531, 22.84], [12.081, 12.532, 20.415], [12.091, 14.871, 24.121], [12.097, 14.856, 19.104], [10.073, 16.044, 22.827], [10.081, 16.042, 20.4], [10.057, 18.391, 24.095], [10.063, 18.377, 19.11], [20.208, 5.495, 22.82], [20.201, 5.497, 20.393], [20.222, 7.829, 24.115], [20.215, 7.834, 19.105], [18.2, 9.009, 22.837], [18.206, 9.009, 20.412], [18.187, 11.354, 24.105], [18.192, 11.34, 19.107], [16.162, 12.525, 22.816], [16.167, 12.523, 20.387], [16.161, 14.867, 24.095], [16.165, 14.872, 19.116], [14.119, 16.025, 22.828], [14.119, 16.011, 20.403], [14.124, 18.39, 24.066], [14.126, 18.378, 19.177], [-4.685, 12.596, 15.49], [-4.269, 8.921, 15.46], [-1.249, 11.102, 15.45], [1.722, 13.347, 15.498], [-0.872, 7.4, 15.448], [2.144, 9.613, 15.486], [5.117, 11.872, 15.461], [-0.406, 3.696, 15.492], [2.579, 5.939, 15.489], [5.586, 8.156, 15.482], [8.546, 10.366, 15.494], [0.012, -0.029, 15.454], [2.998, 2.235, 15.488], [5.998, 4.452, 15.426], [9.004, 6.652, 15.487], [6.408, 0.744, 15.486], [9.408, 2.945, 15.481], [12.406, 5.199, 15.493], [12.866, 1.502, 15.464], [-3.404, 10.877, 14.064], [-3.005, 7.166, 14.064], [0.014, 9.37, 14.059], [2.982, 11.605, 14.084], [0.441, 5.672, 14.082], [3.44, 7.9, 14.087], [6.42, 10.134, 14.079], [0.863, 1.969, 14.081], [3.846, 4.202, 14.068], [6.865, 6.43, 14.066], [9.839, 8.642, 14.086], [-6.826, 12.327, 14.081], [4.278, 0.498, 14.089], [7.279, 2.705, 14.064], [10.274, 4.926, 14.089], [-0.414, 13.099, 14.085], [10.71, 1.23, 14.084], [13.708, 3.476, 14.087], [5.996, 13.833, 14.06], [-2.554, 12.86, 12.71], [-2.131, 9.138, 12.696], [0.855, 11.362, 12.706], [3.852, 13.576, 12.707], [1.306, 7.645, 12.706], [4.279, 9.884, 12.714], [7.288, 12.102, 12.705], [1.713, 3.945, 12.704], [4.719, 6.178, 12.706], [7.707, 8.41, 12.704], [-5.546, 10.61, 12.706], [2.145, 0.238, 12.715], [5.133, 2.468, 12.706], [8.141, 4.689, 12.706], [11.112, 6.908, 12.709], [8.575, 0.987, 12.705], [11.568, 3.21, 12.718], [-1.7, 5.444, 12.707], [14.98, 1.74, 12.708], [-4.706, 12.596, 9.773], [-4.278, 8.891, 9.773], [-1.283, 11.114, 9.773], [1.711, 13.337, 9.773], [-0.856, 7.409, 9.773], [2.139, 9.632, 9.773], [5.133, 11.855, 9.773], [-0.428, 3.705, 9.773], [2.567, 5.927, 9.773], [5.561, 8.15, 9.773], [8.556, 10.373, 9.773], [0.0, 0.0, 9.773], [2.994, 2.223, 9.773], [5.989, 4.446, 9.773], [8.983, 6.668, 9.773], [6.417, 0.741, 9.773], [9.411, 2.964, 9.773], [12.405, 5.186, 9.773], [12.833, 1.482, 9.773], [-3.422, 10.867, 8.408], [-2.994, 7.162, 8.408], [0.0, 9.385, 8.408], [2.994, 11.608, 8.408], [0.428, 5.68, 8.408], [3.422, 7.903, 8.408], [6.417, 10.126, 8.408], [0.856, 1.976, 8.408], [3.85, 4.199, 8.408], [6.844, 6.421, 8.408], [9.839, 8.644, 8.408], [-6.844, 12.349, 8.408], [4.278, 0.494, 8.408], [7.272, 2.717, 8.408], [10.267, 4.94, 8.408], [-0.428, 13.09, 8.408], [10.694, 1.235, 8.408], [13.689, 3.458, 8.408], [5.989, 13.831, 8.408], [-2.567, 12.843, 7.0], [-2.139, 9.138, 7.0], [0.856, 11.361, 7.0], [3.85, 13.584, 7.0], [1.283, 7.656, 7.0], [4.278, 9.879, 7.0], [7.272, 12.102, 7.0], [1.711, 3.952, 7.0], [4.706, 6.174, 7.0], [7.7, 8.397, 7.0], [-5.561, 10.62, 7.0], [2.139, 0.247, 7.0], [5.133, 2.47, 7.0], [8.128, 4.692, 7.0], [11.122, 6.915, 7.0], [8.556, 0.988, 7.0], [11.55, 3.211, 7.0], [-1.711, 5.434, 7.0], [14.972, 1.729, 7.0]]}, "structure_after_dft": {"cell_A": [[16.255, 0.0, 0.0], [-8.128, 14.078, 0.0], [0.0, 0.0, 31.121]], "symbols": ["Ga", "Ga", "Te", "Te", "Ga", "Ga", "Te", "Te", "Ga", "Ga", "Te", "Te", "Ga", "Ga", "Te", "Te", "Ga", "Ga", "Te", "Te", "Ga", "Ga", "Te", "Te", "Ga", "Ga", "Te", "Te", "Ga", "Ga", "Te", "Te", "Ga", "Ga", "Te", "Te", "Ga", "Ga", "Te", "Te", "Ga", "Ga", "Te", "Te", "Ga", "Ga", "Te", "Te", "Ga", "Ga", "Te", "Te", "Ga", "Ga", "Te", "Te", "Ga", "Ga", "Te", "Te", "Ga", "Ga", "Te", "Te", "Te", "Te", "Te", "Te", "Te", "Te", "Te", "Te", "Te", "Te", "Te", "Te", "Te", "Te", "Te", "Te", "Te", "Te", "Te", "Ni", "Ni", "Ni", "Ni", "Ni", "Ni", "Ni", "Ni", "Ni", "Ni", "Ni", "Ni", "Ni", "Ni", "Ni", "Ni", "Ni", "Ni", "Ni", "Te", "Te", "Te", "Te", "Te", "Te", "Te", "Te", "Te", "Te", "Te", "Te", "Te", "Te", "Te", "Te", "Te", "Te", "Te", "Te", "Te", "Te", "Te", "Te", "Te", "Te", "Te", "Te", "Te", "Te", "Te", "Te", "Te", "Te", "Te", "Te", "Te", "Te", "Ni", "Ni", "Ni", "Ni", "Ni", "Ni", "Ni", "Ni", "Ni", "Ni", "Ni", "Ni", "Ni", "Ni", "Ni", "Ni", "Ni", "Ni", "Ni", "Te", "Te", "Te", "Te", "Te", "Te", "Te", "Te", "Te", "Te", "Te", "Te", "Te", "Te", "Te", "Te", "Te", "Te", "Te"], "positions_A": [[8.038, 5.487, 22.815], [8.045, 5.492, 20.388], [8.029, 7.832, 24.075], [8.02, 7.833, 19.115], [5.99, 8.994, 22.817], [5.987, 8.989, 20.39], [5.997, 11.344, 24.072], [6.004, 11.34, 19.139], [3.961, 12.515, 22.818], [3.961, 12.512, 20.391], [3.958, 14.866, 24.07], [3.956, 14.86, 19.139], [1.927, 16.047, 22.813], [1.924, 16.052, 20.384], [1.931, 18.385, 24.087], [1.94, 18.396, 19.112], [12.092, 5.475, 22.825], [12.094, 5.47, 20.4], [12.086, 7.828, 24.073], [12.096, 7.812, 19.136], [10.057, 9.004, 22.806], [10.057, 9.006, 20.375], [10.058, 11.342, 24.083], [10.063, 11.354, 19.112], [8.032, 12.519, 22.817], [8.036, 12.518, 20.391], [8.029, 14.87, 24.066], [8.026, 14.878, 19.149], [5.99, 16.046, 22.819], [5.986, 16.05, 20.393], [5.999, 18.388, 24.086], [5.987, 18.385, 19.111], [16.153, 5.476, 22.808], [16.153, 5.472, 20.377], [16.158, 7.824, 24.067], [16.167, 7.839, 19.147], [14.121, 9.0, 22.82], [14.12, 9.0, 20.396], [14.124, 11.351, 24.069], [14.106, 11.351, 19.145], [12.083, 12.527, 22.825], [12.077, 12.53, 20.399], [12.09, 14.868, 24.093], [12.094, 14.858, 19.106], [10.07, 16.041, 22.816], [10.077, 16.043, 20.387], [10.056, 18.386, 24.077], [10.059, 18.381, 19.11], [20.207, 5.49, 22.814], [20.2, 5.494, 20.386], [20.219, 7.827, 24.09], [20.21, 7.832, 19.108], [18.195, 9.007, 22.824], [18.2, 9.012, 20.398], [18.184, 11.351, 24.085], [18.191, 11.346, 19.11], [16.16, 12.521, 22.809], [16.163, 12.522, 20.379], [16.158, 14.864, 24.076], [16.159, 14.869, 19.114], [14.12, 16.025, 22.818], [14.121, 16.016, 20.391], [14.122, 18.386, 24.052], [14.123, 18.382, 19.171], [-4.694, 12.593, 15.39], [-4.274, 8.91, 15.368], [-1.259, 11.096, 15.361], [1.717, 13.336, 15.394], [-0.879, 7.393, 15.361], [2.141, 9.607, 15.386], [5.111, 11.862, 15.364], [-0.419, 3.69, 15.391], [2.577, 5.936, 15.388], [5.575, 8.149, 15.383], [8.544, 10.364, 15.39], [0.004, -0.033, 15.358], [2.991, 2.221, 15.386], [5.991, 4.444, 15.344], [8.997, 6.641, 15.385], [6.398, 0.735, 15.385], [9.407, 2.942, 15.382], [12.398, 5.185, 15.39], [12.857, 1.493, 15.366], [-3.411, 10.871, 13.984], [-3.01, 7.159, 13.984], [0.006, 9.364, 13.98], [2.978, 11.598, 13.994], [0.433, 5.669, 13.998], [3.434, 7.897, 13.992], [6.414, 10.128, 13.992], [0.855, 1.964, 13.993], [3.843, 4.195, 13.987], [6.855, 6.422, 13.984], [9.835, 8.636, 14.0], [-6.833, 12.326, 13.99], [4.271, 0.491, 13.994], [7.273, 2.702, 13.985], [10.268, 4.92, 13.993], [-0.423, 13.091, 13.997], [10.704, 1.225, 13.995], [13.699, 3.467, 13.992], [5.989, 13.826, 13.975], [-2.563, 12.849, 12.655], [-2.138, 9.131, 12.65], [0.848, 11.353, 12.652], [3.845, 13.569, 12.651], [1.296, 7.64, 12.653], [4.275, 9.876, 12.656], [7.28, 12.094, 12.65], [1.708, 3.94, 12.651], [4.711, 6.168, 12.654], [7.7, 8.4, 12.65], [-5.552, 10.604, 12.653], [2.138, 0.234, 12.657], [5.129, 2.462, 12.655], [8.132, 4.682, 12.654], [11.11, 6.902, 12.655], [8.565, 0.981, 12.651], [11.559, 3.202, 12.658], [-1.707, 5.437, 12.654], [14.972, 1.73, 12.651], [-4.706, 12.596, 9.832], [-4.278, 8.891, 9.832], [-1.283, 11.114, 9.832], [1.711, 13.337, 9.832], [-0.856, 7.409, 9.832], [2.139, 9.632, 9.832], [5.133, 11.855, 9.832], [-0.428, 3.705, 9.832], [2.567, 5.927, 9.832], [5.561, 8.15, 9.832], [8.556, 10.373, 9.832], [0.0, 0.0, 9.832], [2.994, 2.223, 9.832], [5.989, 4.446, 9.832], [8.983, 6.668, 9.832], [6.417, 0.741, 9.832], [9.411, 2.964, 9.832], [12.405, 5.186, 9.832], [12.833, 1.482, 9.832], [-3.422, 10.867, 8.494], [-2.994, 7.162, 8.494], [0.0, 9.385, 8.494], [2.994, 11.608, 8.494], [0.428, 5.68, 8.494], [3.422, 7.903, 8.494], [6.417, 10.126, 8.494], [0.856, 1.976, 8.494], [3.85, 4.199, 8.494], [6.844, 6.421, 8.494], [9.839, 8.644, 8.494], [-6.844, 12.349, 8.494], [4.278, 0.494, 8.494], [7.272, 2.717, 8.494], [10.267, 4.94, 8.494], [-0.428, 13.09, 8.494], [10.694, 1.235, 8.494], [13.689, 3.458, 8.494], [5.989, 13.831, 8.494], [-2.567, 12.843, 7.103], [-2.139, 9.138, 7.103], [0.856, 11.361, 7.103], [3.85, 13.584, 7.103], [1.283, 7.656, 7.103], [4.278, 9.879, 7.103], [7.272, 12.102, 7.103], [1.711, 3.952, 7.103], [4.706, 6.174, 7.103], [7.7, 8.397, 7.103], [-5.561, 10.62, 7.103], [2.139, 0.247, 7.103], [5.133, 2.47, 7.103], [8.128, 4.692, 7.103], [11.122, 6.915, 7.103], [8.556, 0.988, 7.103], [11.55, 3.211, 7.103], [-1.711, 5.434, 7.103], [14.972, 1.729, 7.103]]}}], "run_times": ["starting structure from the learned potential PET-MAD, 2 runs (126 to 178 atoms): 36 to 46 s each on 16 vCPUs (AMD EPYC).", "r²SCAN+rVV10 relaxation in our DFT code, 2 runs (126 to 178 atoms): 656 to 5,114 s each on 60 vCPUs (AMD EPYC, Intel Xeon).", "r²SCAN+rVV10 single point in our DFT code, 2 runs (126 to 178 atoms): 302 to 886 s each on 60 vCPUs (AMD EPYC, Intel Xeon).", "r²SCAN+rVV10 single points on the whole and its two parts in our DFT code, 2 runs (126 to 178 atoms): 237 to 838 s each on 60 vCPUs (AMD EPYC, Intel Xeon)."]}